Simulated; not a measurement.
{"formula": "C12H9Cl3N2Sn", "space_group": "P-1", "property": "band gap", "method": {"name": "HSE06, without phonons or spin–orbit coupling, but for the values that name the coupling", "program": "dft", "known_error": ""}, "notes": ["The change that spin–orbit coupling makes to the gap is from HSE06 made self-consistent with it.", "If this is a halide perovskite, its gap with the coupling is far too narrow: in our tests by 0.5 eV with germanium, and in static cubic cells by 1.1 to 2.1 with tin and 1.5 with lead.", "Coordinates of k are in the reciprocal axes of the conventional cell."], "structure": {"cell": {"a": 6.956, "b": 9.368, "c": 11.663, "alpha": 106.27, "beta": 102.86, "gamma": 102.61}, "sites": [["N", "2i", 0.2482, 0.4177, 0.4013], ["N", "2i", 0.2476, 0.5573, 0.4298], ["H", "2i", 0.2148, -0.0149, 0.095], ["H", "2i", 0.2147, 0.1208, 0.9396], ["H", "2i", 0.232, 0.1312, 0.3133], ["H", "2i", 0.2453, 0.4318, 0.611], ["H", "2i", 0.2451, 0.4005, 0.0024], ["H", "2i", 0.2578, 0.5742, 0.8282], ["H", "2i", 0.2469, 0.8459, 0.5201], ["H", "2i", 0.2575, 0.9861, 0.7346], ["H", "2i", 0.2642, 0.8497, 0.8903], ["Sn", "2i", 0.291, 0.6633, 0.2675], ["C", "2i", 0.2227, 0.1072, 0.1218], ["C", "2i", 0.2236, 0.1833, 0.0351], ["C", "2i", 0.2331, 0.1874, 0.2437], ["C", "2i", 0.239, 0.3418, 0.0701], ["C", "2i", 0.2442, 0.3447, 0.2778], ["C", "2i", 0.2492, 0.553, 0.6396], ["C", "2i", 0.2485, 0.631, 0.553], ["C", "2i", 0.2493, 0.4219, 0.1915], ["C", "2i", 0.2547, 0.6328, 0.7601], ["C", "2i", 0.2489, 0.7864, 0.5873], ["C", "2i", 0.2585, 0.7889, 0.7951], ["C", "2i", 0.2542, 0.8649, 0.7084], ["Cl", "2i", 0.0202, 0.7739, 0.2769], ["Cl", "2i", 0.3617, 0.7351, 0.0947], ["Cl", "2i", 0.3966, 0.1696, 0.5829]], "relaxed_in": "r²SCAN+rVV10", "starting_structure": "a measured one from the Crystallography Open Database"}, "values": {"band_gap_eV": 2.48, "gap_type": "indirect", "valence_top_at": "zone-boundary point k = (0.5, −0.5, 0)", "conduction_bottom_at": "Γ", "least_direct_gap_eV": 2.54, "least_direct_gap_at": "zone-boundary point k = (0.5, 0, −0.5)", "band_gap_with_spin_orbit_eV": 2.48, "least_direct_gap_with_spin_orbit_eV": 2.54}, "ground_state": {"method": "r²SCAN+rVV10", "program": "dft", "energy_above_hull_meV_per_atom": 290, "band_gap_eV": 1.85, "band_gap_with_spin_orbit_eV": 1.85, "magnetic_order": "none"}, "run_times": {"this_property": ["HSE06 single point with band energies, 2 runs (54 atoms): 28 s (8 k-points, bands at 1 k-point) and 78 s (18 k-points, bands at 6 k-points) on 32 vCPUs.", "HSE06+SOC single point with band energies (54 atoms, 8 k-points, bands at 1 k-point): 3.1 min on 32 vCPUs (Intel Xeon).", "Together these used 2.6 vCPU-hours."]}}